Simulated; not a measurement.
{"formula": "Tl2HgSiSe4", "space_group": "I-42m", "property": "Raman spectrum", "method": {"name": "harmonic modes at Γ, from force constants by displacements in r²SCAN+rVV10, and Born charges and Raman tensors by perturbation theory in r²SCAN, with Placzek's formula for a powder's areas at 532 nm and 300 K, off resonance", "program": "The DFT code, with our own scripts for the modes, their symmetries and their areas", "known_error": "In our tests on 40 insulators, half of 110 measured Raman lines were met within 1.4%, and nine in ten within 7%; the line of largest area was the one that is measured strongest in 8 of 10 crystals (whose spectra we took from memory), and no efficiency was set against a measured one."}, "notes": ["Strongest means of largest area. Widths aren't calculated, and a narrow line may stand taller.", "Only a few kinds of bond are examined in naming a mode's motion, so it may also stretch others.", "Wavevectors q are in the reciprocal axes of the conventional cell.", "The vibrations are calculated without spin–orbit coupling, which can shift them with such heavy atoms.", "The remaining notes are on the crystal's structure and ground state.", "Without spin–orbit coupling, a narrow gap in r²SCAN+rVV10 of a compound of Sb, Te, Hg or Tl can be too wide as well as too narrow.", "With spin–orbit coupling a gap in r²SCAN+rVV10 is usually too narrow, so it needn't be nearer the real one than the gap without."], "caution": "Some of these results are doubtful; see the notes after them.", "structure": {"cell": {"a": 7.969, "c": 6.744}, "sites": [["Tl", "4c", 0, 0.5, 0], ["Hg", "2a", 0, 0, 0], ["Si", "2b", 0, 0, 0.5], ["Se", "8i", 0.1627, 0.1627, 0.294]], "relaxed_in": "r²SCAN+rVV10", "starting_structure": "a calculated one from the Materials Project"}, "values": {"lines_allowed_by_symmetry": 13, "strongest_line_cm-1": 113, "strongest_line_percent_of_area": 44, "strongest_line_efficiency_1e-9_per_cm_per_sr": 4300, "total_efficiency_1e-9_per_cm_per_sr": 10000, "lines": [{"frequency_cm-1": 25, "symmetry": "E", "area_percent_of_strongest": null, "kinetic_energy_and_motion": "Tl 55%, Hg 38%"}, {"frequency_cm-1": 30, "symmetry": "E", "area_percent_of_strongest": null, "kinetic_energy_and_motion": "Tl 53%, Hg 33%"}, {"frequency_cm-1": 30, "symmetry": "B2", "area_percent_of_strongest": null, "kinetic_energy_and_motion": "Tl 57%, Se 23%, Hg 17%"}, {"frequency_cm-1": 58, "symmetry": "E", "area_percent_of_strongest": 5, "kinetic_energy_and_motion": "Se 48%, Tl 46%"}, {"frequency_cm-1": 110, "symmetry": "E", "area_percent_of_strongest": 25, "kinetic_energy_and_motion": "Se 90%; turns SiSe₄ groups"}, {"frequency_cm-1": 113, "symmetry": "B1", "area_percent_of_strongest": 100, "kinetic_energy_and_motion": "Se 100%; bends SiSe₄ groups"}, {"frequency_cm-1": 118, "symmetry": "B2", "area_percent_of_strongest": "<1", "kinetic_energy_and_motion": "Hg 51%, Se 45%"}, {"frequency_cm-1": 136, "symmetry": "E", "area_percent_of_strongest": 4, "kinetic_energy_and_motion": "Se 94%; bends SiSe₄ groups"}, {"frequency_cm-1": 159, "symmetry": "A1", "area_percent_of_strongest": 38, "kinetic_energy_and_motion": "Se 100%; bends SiSe₄ groups"}, {"frequency_cm-1": 179, "symmetry": "B2", "area_percent_of_strongest": "<1", "kinetic_energy_and_motion": "Se 84%; bends SiSe₄ groups"}, {"frequency_cm-1": 211, "symmetry": "A1", "area_percent_of_strongest": 56, "kinetic_energy_and_motion": "Se 100%; stretches Si–Se symmetrically"}, {"frequency_cm-1": 389, "symmetry": "E", "area_percent_of_strongest": "<1", "kinetic_energy_and_motion": "Si 83%, Se 17%; stretches Si–Se antisymmetrically"}, {"frequency_cm-1": 395, "symmetry": "B2", "area_percent_of_strongest": "<1", "kinetic_energy_and_motion": "Si 85%; stretches Si–Se antisymmetrically"}], "optical_modes_by_where_symmetry_allows_them": {"Raman": "2A1 + B1", "Raman and infrared": "4B2 + 6E", "neither Raman nor infrared": "2A2"}, "mean_electronic_permittivity": 8.63}, "ground_state": {"method": "r²SCAN+rVV10", "program": "dft", "energy_above_hull_meV_per_atom": 0, "magnetic_order": "none"}, "notes_on_the_results": {"notes": ["Its lines under 50 cm⁻¹ aren't counted among the strongest, in the shares or in the efficiencies. They lie close to the laser's own line, and their areas go nearly as the inverse square of an unsure frequency. As calculated, and in percent of the strongest line above 50 cm⁻¹, those areas are 28 at 25, 140 at 30 and 23 at 30 cm⁻¹.", "With a least direct gap of only 1.11 eV in r²SCAN+rVV10, the Raman strengths are rough, and in our test a gap of 1.2 eV gave ZnO the wrong strongest line. They grow fast as a gap narrows, so any error in the gap shows in them, and a laser of 2.33 eV that is near the real gap, or above it, gives other strengths, by resonance.", "Polar modes are given at their transverse frequencies, with only the Raman area that is scattered within about 15 cm⁻¹ of those. Their longitudinal and oblique waves scatter at other frequencies, up to 415 cm⁻¹, and are left out of the lines, the total and the shares.", "Its harmonic spectrum, by frozen waves, leaves it unsettled whether any mode is imaginary. The lowest came out at 5i cm⁻¹ at the zone-boundary point q = (0, 0, 1)."]}, "run_times": {"this_property": ["r²SCAN+rVV10 finite-difference Γ-point phonons with their ground state, 2 runs (8 atoms): 34 s (5×5×5 k-mesh) and 2.5 min (8×8×8 k-mesh) on 16 vCPUs (AMD EPYC).", "r²SCAN DFPT permittivity and Born charges with their ground state (8 atoms, 5×5×5 k-mesh, further k-points of its own for the field's response): 22 s on 16 vCPUs (AMD EPYC).", "r²SCAN DFPT Raman tensors and χ⁽²⁾ with their ground state (8 atoms, 4×4×4 k-mesh, 7×7×7 k-mesh for the density and further k-points of its own for the field's response): 2.8 min on 16 vCPUs (Intel Xeon).", "Together these used 1.7 vCPU-hours."]}}